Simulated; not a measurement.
{"material": "Pm-3m Ni₃Si(110) on P6₃/mcm Mn₅Ge₃(10-10)", "family": "joints between two conductors", "design": {"substrate": "Mn5Ge3", "film": "Ni3Si", "fit": 1}, "method": "One abrupt interface between two stoichiometric slabs in vacuum, at 0 K, with the film strained to the substrate. Indices are on the axes of each space group's standard setting. Each crystal was relaxed beforehand in r²SCAN+rVV10 in VASP. The learned potential PET-MAD ranked its faces and endings, and with D3 chose the arrangement, and but for magnetic metals and some other magnets set the film's thinning and inner displacements and each slab's far face, which DFT holds as they are. r²SCAN+rVV10 in our DFT code (PAW, 480 eV, dipole correction) relaxed up to 6 Å on each side of the interface, and the same atoms of each slab alone, for up to three pairs of endings. The values are those of the pair with the highest work of separation less the cost of its two cuts, which is the potential's less what the bare slabs gain in DFT.", "check_against_measurements": {"summary": "The works were compared with published values for 30 pairs. The 6 pairs of solid elements, whose values rest on estimated surface energies, were 0.27 J/m² off (root mean square), but the 24 of a metal on a carbide, nitride or boride, mostly measured as liquid drops and then raised by 28% (the median by which the solid metals' calculated surface energies exceed their liquids' measured surface tensions), were 1.3 J/m² too high on average, and their differences hardly beat predicting none (1.15 against 1.26 J/m²). The work functions of 41 faces, nearly all of elements, were 0.31 eV off, and 0.11 eV too low on average. Works between other compounds, and the distance, are unchecked. About a fifth of the library was added after this comparison: most of its magnets, ordered alloys and semimetals, every crystal of over 24 atoms, and those with Pr, Nd or a noble gas.", "properties": {"work of separation": {"bar": "missed, with an error in a change of 1.18 J/m², against a bar of 0.45 and 1.44 for predicting no change", "least_change_taken_as_resolved": "1.45 J/m²"}, "contact potential": {"bar": "missed, with an error in a change of 0.41 eV, against a bar of 0.30 and 0.82 for predicting no change", "least_change_taken_as_resolved": "0.45 eV"}}}, "warnings": ["r²SCAN often makes a magnetic metal's moments too large, as it may Mn₅Ge₃'s.", "Nothing tests how far the two crystals would react in time, or whether this interface could be grown. Other faces, endings or oxygen contents can give very different values."], "substrate": {"formula": "Mn5Ge3", "space_group": "P6_3/mcm", "lattice_lengths_A": [7.166, 7.166, 4.981], "face": "(10-10)", "cells_in_the_ending": 1, "outer_planes_before_relaxing": "Ge₂, Mn₂ at 0.4 Å, Mn₂ at 1.0 Å, Mn₂Ge₂ at 2.5 Å", "on_the_relaxed_bare_face": "each element's outermost atom lies at a depth of 0.0 Å for Ge and 0.5 Å for Mn", "bare_work_function_eV": 4.82}, "film": {"formula": "Ni3Si", "space_group": "Pm-3m", "lattice_lengths_A": [3.458, 3.458, 3.458], "face": "(110)", "cells_in_the_ending": 1, "outer_planes_before_relaxing": "Ni₂, NiSi at 1.2 Å, Ni₂ at 2.4 Å", "on_the_relaxed_bare_face": "each element's outermost atom lies at a depth of 0.0 Å for Ni and 1.0 Å for Si", "note": "The lattice lengths are the unstrained crystal's, and the bare levels the strained film's.", "bare_work_function_eV": 4.22}, "fit": "2 cells of Ni₃Si(110) on 1 of Mn₅Ge₃(10-10), with [1-10] along [0001], in 35.7 Å² and 72 atoms; the film is strained by +3.6% and +1.8% in the plane and −1.5% along its normal", "values": {"work_of_separation_J_per_m2": 3.78, "shortest_distance_across_A": 2.31, "contact_potential_eV": -0.6}, "standard_errors": {}, "definitions": {"work_of_separation_J_per_m2": "The energy to part the interface into two relaxed slabs, with the film still strained.", "shortest_distance_across_A": "The shortest distance between an atom of the substrate and one of the film.", "contact_potential_eV": "The film's work function less the substrate's, on the bare faces that join."}, "search": ["the learned potential PET-MAD, with D3's dispersion, relaxed 30 placings of 3 pairs of endings, and has a work of separation of 4.22 J/m² for this one", "Mn₅Ge₃ ends, before relaxing and in one cell of its face, in Ge₂, Mn₂ at 0.4 Å, Mn₂ at 1.0 Å, Mn₂Ge₂ at 2.5 Å", "Ni₃Si ends, before relaxing and in one cell of its face, in Ni₂, NiSi at 1.2 Å, Ni₂ at 2.4 Å", "the potential has no spin, and was given V in place of Mn", "in the search, magnetic Mn₅Ge₃ kept its bulk's structure throughout"], "other_endings": ["in the same DFT with Ni₃Si ending in Ni, NiSi at 1.2 Å, Ni₂ at 2.4 Å (the cut goes through a plane of Ni₂, and leaves it partly filled, with Ni), which ranks 0.50 J/m² behind: contact potential −0.75 eV and work of separation 3.47 J/m², with a bare work function of 4.07 eV for Ni₃Si and Ni–Mn nearest across (its joined cell's furthest atom, of Ni, moved 2.24 Å; less sure, for a rearranged joined cell and a rearranged bare slab)", "in the same DFT with Ni₃Si ending in NiSi, Ni₂ at 1.2 Å, NiSi at 2.4 Å, which ranks 1.18 J/m² behind: contact potential −0.02 eV and work of separation 2.60 J/m², with a bare work function of 4.80 eV for Ni₃Si and Ni–Ge nearest across (its joined cell's furthest atom, of Ni, moved 0.39 Å)"], "bonding": "shortest distance across 2.31 Å (Ni–Ge, the film's atom first); contacts within 1.17 times their covalent radii and 0.7 Å of both atoms' shortest: Ni–Ge 19.6 per nm² at 2.31–2.51 Å, Ni–Mn 25.2 per nm² at 2.34–3.00 Å", "magnetism": ["bulk Mn₅Ge₃ is ferromagnetic, with 2.8 to 3.5 µB on Mn and 15.3 µB for each formula unit, which came lowest from 7 collinear starts in VASP's r²SCAN before it was relaxed, by 80 meV for each magnetic atom; longer and non-collinear orders weren't tried, and the real crystal's may differ", "in our DFT code's spheres, which differ from VASP's, its magnetic atoms nearest the interface have 3.2 to 3.7 µB on Mn, against 3.5 to 3.8 µB on Mn at the bare face; inside the slab they have 2.8 µB on Mn", "with spins started as in the bulk, the joined cell has 67.4 µB, and its parts 67.3"], "moments_of_the_structures_atoms_bohr_magnetons": [-0.18, -0.18, 3.45, 3.45, 3.7, 3.7, 3.47, 3.47, -0.17, -0.17, 3.42, 3.42, 2.77, 2.79, -0.17, -0.17, -0.17, -0.17, 2.79, 2.7, 3.36, 3.44, 3.53, 3.49, -0.17, -0.17, 3.69, 3.61, 3.17, 3.38, -0.08, -0.1, 0.0, -0.0, 0.0, 0.0, 0.0, -0.0, 0.02, 0.01, 0.0, -0.0, -0.0, 0.0, 0.02, -0.0, 0.1, 0.06, 0.12, -0.01, 0.63, 0.33, -0.0, -0.0, 0.0, 0.0, 0.0, -0.0, -0.01, -0.0, 0.0, -0.0, 0.02, 0.0, 0.0, -0.0, 0.01, 0.02, 0.07, -0.01, 0.12, 0.06], "structure": {"cell_A": [[4.981, 0.0, 0.0], [0.0, 7.166, 0.0], [0.0, 0.0, 38.4]], "symbols": "Ge Ge Mn Mn Mn Mn Mn Mn Ge Ge Mn Mn Mn Mn Ge Ge Ge Ge Mn Mn Mn Mn Mn Mn Ge Ge Mn Mn Mn Mn Ge Ge Ni Si Ni Ni Ni Si Ni Ni Ni Si Ni Ni Ni Si Ni Ni Ni Si Ni Ni Ni Si Ni Ni Ni Si Ni Ni Ni Si Ni Ni Ni Si Ni Ni Ni Si Ni Ni", "substrate_atoms": 32, "positions_from_the_learned_potential_A": [[3.74, 5.0, 7.58], [1.25, 2.17, 7.58], [0.0, 7.17, 7.96], [2.49, 7.17, 7.96], [1.25, 4.45, 8.53], [3.74, 2.72, 8.53], [3.74, 5.31, 10.03], [1.25, 1.85, 10.03], [3.74, 0.75, 10.03], [1.25, 6.41, 10.03], [3.74, 2.72, 11.53], [1.25, 4.45, 11.53], [0.0, 0.0, 12.1], [2.49, 0.0, 12.1], [1.25, 2.17, 12.48], [3.74, 5.0, 12.48], [3.74, 1.41, 13.79], [1.25, 5.75, 13.79], [0.0, 3.58, 14.17], [2.49, 3.58, 14.17], [1.25, 0.86, 14.74], [3.74, 6.3, 14.74], [3.74, 1.73, 16.24], [1.25, 5.44, 16.24], [3.74, 4.34, 16.24], [1.25, 2.83, 16.24], [3.74, 6.3, 17.74], [1.25, 0.86, 17.74], [0.0, 3.58, 18.31], [2.49, 3.58, 18.31], [1.25, 5.75, 18.69], [3.74, 1.41, 18.69], [3.8, 2.32, 30.82], [1.31, 2.32, 30.76], [2.54, 4.11, 29.82], [0.09, 4.11, 29.81], [1.31, 2.32, 28.48], [3.81, 2.32, 28.54], [0.06, 4.11, 27.36], [2.57, 4.11, 27.36], [3.81, 2.32, 26.15], [1.32, 2.32, 26.15], [2.58, 4.16, 24.92], [0.09, 4.09, 24.98], [1.46, 2.34, 23.84], [3.83, 2.33, 23.76], [0.06, 3.87, 22.61], [2.56, 4.06, 22.38], [3.86, 2.44, 20.86], [1.49, 2.13, 21.06], [3.29, 4.84, 19.99], [0.79, 4.17, 20.41], [3.8, 5.9, 30.82], [1.31, 5.9, 30.76], [2.54, 0.53, 29.82], [0.09, 0.53, 29.81], [1.31, 5.9, 28.48], [3.81, 5.9, 28.54], [0.06, 0.53, 27.36], [2.57, 0.53, 27.36], [3.81, 5.9, 26.15], [1.32, 5.9, 26.15], [2.54, 0.48, 24.96], [0.05, 0.56, 24.92], [1.19, 5.9, 23.74], [3.7, 5.88, 23.87], [0.21, 0.84, 22.47], [2.71, 0.64, 22.52], [4.22, 5.95, 21.76], [1.56, 5.98, 21.55], [2.64, 0.11, 20.13], [0.22, 0.25, 20.08]], "relaxed_positions_A": [[3.74, 5.0, 7.58], [1.25, 2.17, 7.58], [0.0, 7.17, 7.96], [2.49, 7.17, 7.96], [1.25, 4.45, 8.53], [3.74, 2.72, 8.53], [3.74, 5.31, 10.03], [1.25, 1.85, 10.03], [3.74, 0.75, 10.03], [1.25, 6.41, 10.03], [3.74, 2.72, 11.53], [1.25, 4.45, 11.53], [0.0, 0.0, 12.1], [2.49, 0.0, 12.1], [1.25, 2.17, 12.48], [3.74, 5.0, 12.48], [3.73, 1.41, 13.79], [1.23, 5.74, 13.8], [0.0, 3.58, 14.19], [2.49, 3.58, 14.17], [1.24, 0.86, 14.71], [3.71, 6.3, 14.75], [3.78, 1.66, 16.27], [1.25, 5.43, 16.27], [3.69, 4.34, 16.24], [1.27, 2.79, 16.23], [3.96, 6.27, 17.86], [1.47, 0.73, 17.66], [-0.01, 3.77, 18.24], [2.46, 3.23, 18.41], [1.57, 5.69, 18.82], [4.18, 1.49, 18.74], [4.21, 2.19, 30.87], [1.72, 2.19, 30.81], [2.95, 3.98, 29.87], [0.5, 3.98, 29.86], [1.72, 2.19, 28.53], [4.22, 2.19, 28.59], [0.47, 3.98, 27.41], [2.98, 3.98, 27.41], [4.22, 2.19, 26.2], [1.73, 2.19, 26.2], [3.02, 4.01, 24.95], [0.53, 3.97, 25.05], [1.81, 2.2, 23.85], [4.2, 2.18, 23.8], [0.39, 3.81, 22.69], [2.88, 3.95, 22.43], [4.19, 2.26, 21.08], [1.79, 2.07, 21.32], [3.44, 4.57, 20.06], [0.95, 4.01, 20.41], [4.21, 5.77, 30.87], [1.72, 5.77, 30.81], [2.95, 0.4, 29.87], [0.5, 0.4, 29.86], [1.72, 5.77, 28.53], [4.22, 5.77, 28.59], [0.47, 0.4, 27.41], [2.98, 0.4, 27.41], [4.22, 5.77, 26.2], [1.73, 5.77, 26.2], [2.96, 0.36, 25.0], [0.46, 0.41, 24.99], [1.65, 5.78, 23.78], [4.18, 5.75, 23.88], [0.54, 0.6, 22.58], [3.05, 0.45, 22.58], [4.48, 5.81, 21.67], [1.84, 5.84, 21.54], [2.98, 0.11, 20.16], [0.55, 0.26, 20.15]], "largest_force_eV_per_A": 0.069}, "run_times": ["structure search with the learned potential PET-MAD and D3 (72 atoms): 267 s on 16 vCPUs (AMD EPYC).", "r²SCAN+rVV10 relaxation of a slab in our DFT code, 8 runs (32 to 72 atoms): 28 to 2,045 s each on 16 vCPUs (AMD EPYC, Intel Xeon).", "r²SCAN+rVV10 single point of a slab in our DFT code, 3 runs (72 atoms): 338 to 663 s each on 60 vCPUs (AMD EPYC, Intel Xeon).", "r²SCAN+rVV10 single point of a slab in our DFT code, 4 runs (32 to 40 atoms): 45 to 173 s each on 16 vCPUs (AMD EPYC, Intel Xeon)."]}